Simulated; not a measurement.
{"formula": "C19H16N4O", "space_group": "Cc", "property": "band gap", "method": {"name": "HSE06, without phonons or spin–orbit coupling, but for the values that name the coupling", "program": "dft", "known_error": ""}, "notes": ["Coordinates of k are in the reciprocal axes of the conventional cell."], "values": {"band_gap_eV": 3.66, "gap_type": "direct", "valence_top_at": "zone-boundary point k = (0, 1, 0)", "conduction_bottom_at": "zone-boundary point k = (0, 1, 0)", "least_direct_gap_eV": 3.66, "band_gap_with_spin_orbit_eV": 3.66}, "structure": {"cell": {"a": 13.809, "b": 14.452, "c": 7.975, "beta": 101.12}, "sites": [["C", "4a", 0, 0.0185, 0], ["C", "4a", 0.0061, 0.3452, 0.0685], ["C", "4a", 0.0144, 0.4095, 0.9413], ["C", "4a", 0.0147, 0.2523, 0.2993], ["C", "4a", 0.0607, 0.1061, 0.6534], ["C", "4a", 0.0598, 0.328, 0.2392], ["C", "4a", 0.0811, 0.1886, 0.7456], ["C", "4a", 0.1397, 0.0454, 0.6394], ["C", "4a", 0.1375, 0.3779, 0.344], ["C", "4a", 0.1783, 0.2088, 0.8192], ["C", "4a", 0.2373, 0.0661, 0.7111], ["C", "4a", 0.2555, 0.1484, 0.8013], ["C", "4a", 0.3029, 0.4386, 0.885], ["C", "4a", 0.3592, 0.223, 0.3867], ["C", "4a", 0.3688, 0.1579, 0.2629], ["C", "4a", 0.3696, 0.3978, 0.0399], ["C", "4a", 0.4292, 0.2213, 0.5375], ["C", "4a", 0.4461, 0.0932, 0.2889], ["C", "4a", 0.4722, 0.4361, 0.0621], ["H", "4a", 0.0226, 0.2364, 0.7592], ["H", "4a", 0.0341, 0.218, 0.4214], ["H", "4a", 0.0732, 0.46, 0.9618], ["H", "4a", 0.1379, 0.0825, 0.0064], ["H", "4a", 0.1565, 0.3561, 0.4782], ["H", "4a", 0.1944, 0.2727, 0.8905], ["H", "4a", 0.2542, 0.468, 0.5429], ["H", "4a", 0.2969, 0.0198, 0.6979], ["H", "4a", 0.2993, 0.2728, 0.3665], ["H", "4a", 0.3155, 0.1573, 0.1438], ["H", "4a", 0.3311, 0.1662, 0.8574], ["H", "4a", 0.3375, 0.4093, 0.1535], ["H", "4a", 0.3711, 0.3227, 0.0211], ["H", "4a", 0.3896, 0.3286, 0.6985], ["H", "4a", 0.4527, 0.0443, 0.1884], ["H", "4a", 0.4559, 0.4293, 0.4243], ["O", "4a", 0.3019, 0.4089, 0.738], ["N", "4a", 0.1, 0.03, 0.0474], ["N", "4a", 0.182, 0.4476, 0.2899], ["N", "4a", 0.2478, 0.4903, 0.418], ["N", "4a", 0.438, 0.2773, 0.6795]], "relaxed_in": "r²SCAN+rVV10", "starting_structure": "a measured one from the Crystallography Open Database"}, "ground_state": {"method": "r²SCAN+rVV10", "program": "dft", "energy_above_hull_meV_per_atom": 196, "band_gap_eV": 2.93, "magnetic_order": "none"}, "notes_on_the_results": {"notes": ["Spin–orbit coupling doesn't change the gap in r²SCAN on this structure, and so is taken not to change HSE06's."]}, "run_times": {"this_property": ["HSE06 single point with band energies (80 atoms, 12 k-points, bands at 3 k-points): 63 s on 32 vCPUs (Intel Xeon).", "r²SCAN single point, 2 runs (80 atoms): 14 s (12 k-points) and 53 s (60 k-points) on 16 vCPUs (Intel Xeon).", "r²SCAN single point with band energies, 2 runs (80 atoms, 12 k-points): 43 s (bands at 36 k-points) and 64 s (bands at 60 k-points) on 16 vCPUs.", "r²SCAN+SOC single point with band energies (80 atoms, 12 k-points, with a search for the band edges over many further k-points): 5.6 min on 16 vCPUs (Intel Xeon).", "Together these used 2.8 vCPU-hours.", "Of these, the runs added for a study of the band edges with spin–orbit coupling (methods run: r²SCAN, r²SCAN+SOC) used 2.3 vCPU-hours.", "A calculation may also rest on runs that weren't added for it."]}}